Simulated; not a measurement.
{"material": "amorphous Si₀.₈La₀.₂O₁.₉ on Ge", "family": "amorphous insulators on silicon, germanium and other cubic channels", "design": {"channel": "Ge", "host": "Si", "guest": "La", "share": 0.2, "nitrogen": 0}, "what": "one cell of amorphous Si₀.₈La₀.₂O₁.₉", "formula": "La8O76Si32", "method": "Quenched from the melt with the learned potential PET-MAD, which also gave the vibrations, and relaxed with its cell in r²SCAN (our DFT code). The gap with vibrations is from one snapshot, so its difference from the gap at rest is noisy. A gap is at Γ. It passes over one filled level for every 20 anions, and up to as many empty ones that are spread over fewer than ten atoms. The optical permittivity is from r²SCAN in VASP.", "check_against_measurements": {"summary": "This method failed its check, against internal photoemission from one group on 12 channels and photoemission from seven groups on silicon. Between channels, a change in the insulator's conduction edge over the channel's valence edge was 0.68 eV off (root mean square), where 0.5 was allowed and predicting no change gives 0.70. A change of insulator was 0.69 eV off for electrons, against 0.64, and 0.87 for holes, against 0.92. Without silica, both were about twice as far off as predicting no change. Against internal photoemission, the conduction edges of insulators other than silica lay 0.5 eV too low on silicon, on average, and 0.5 eV too high on germanium. Barriers for holes were 0.7 eV too high on average, and Al₂O₃'s and HfO₂'s on silicon 0.9 to 2.3 eV too high. Nine of the alloy channels weren't compared, SiGe among them. The channel's gap, which the barrier for electrons subtracts, is unchecked, as are the density, the permittivity and the bonds.", "properties": {}}, "caveats": ["By our own rule, a cell is partly crystallised if its cations' strongest Bragg peak is over half a perfect crystal's. Glassy ones have 0.15 to 0.4 of it, and some lie between.", "The hybrid's gaps of these glasses can miss those of real films by about 2 eV either way. Silica's is 9.9 eV against a measured 8.9 (Afanas'ev and Stesmans, 2000)."], "quench_ps": 13.8, "partly_crystallised": false, "density_g_cm3": 3.17, "optical_permittivity_zz": 2.537, "gap_ev": {"r2scan": 5.115, "hse06": 6.105, "dielectric_dependent_pbe0": 8.253, "dielectric_dependent_pbe0_with_vibrations": 8.071}, "cations": {"La": {"anions_around": 6.75, "median_bond_angstrom": 2.561}, "Si": {"anions_around": 4.0, "median_bond_angstrom": 1.622}}, "largest_force_left_ev_angstrom": 0.042, "structure_from_learned_potential": {"lattice_angstrom": [[11.876, 0.0, 0.0], [0.0, 11.876, 0.0], [0.0, 0.0, 11.876]], "sites_fractional": [["O", 0.1333, 0.9, 0.7905], ["La", 0.1242, 0.0543, 0.382], ["O", 0.8929, 0.1517, 0.8826], ["O", 0.2734, 0.3622, 0.3971], ["Si", 0.1153, 0.3817, 0.768], ["O", 0.7999, 0.8273, 0.9815], ["Si", 0.8838, 0.4481, 0.1559], ["O", 0.1317, 0.2652, 0.7039], ["Si", 0.6621, 0.8647, 0.4891], ["O", 0.4437, 0.293, 0.5341], ["O", 0.6728, 0.9701, 0.5751], ["Si", 0.6808, 0.5843, 0.1796], ["O", 0.5641, 0.9743, 0.0493], ["Si", 0.3758, 0.0827, 0.2883], ["O", 0.5172, 0.867, 0.2414], ["O", 0.7691, 0.6787, 0.2273], ["Si", 0.4473, 0.8572, 0.817], ["Si", 0.5634, 0.2483, 0.5796], ["O", 0.6559, 0.2022, 0.4899], ["Si", 0.2579, 0.7977, 0.0546], ["O", 0.9928, 0.088, 0.6807], ["O", 0.214, 0.4316, 0.8445], ["O", 0.1905, 0.9119, 0.0853], ["O", 0.8836, 0.5354, 0.8064], ["O", 0.3928, 0.8184, 0.0714], ["Si", 0.9909, 0.8323, 0.423], ["O", 0.3855, 0.9532, 0.8895], ["O", 0.1229, 0.0827, 0.949], ["Si", 0.4283, 0.2697, 0.9069], ["O", 0.7213, 0.9011, 0.3721], ["O", 0.899, 0.6205, 0.6056], ["Si", 0.9433, 0.3511, 0.4937], ["O", 0.5327, 0.8324, 0.4606], ["O", 0.9552, 0.5574, 0.205], ["O", 0.455, 0.4851, 0.4273], ["O", 0.2247, 0.7157, 0.1598], ["O", 0.3561, 0.7527, 0.3473], ["Si", 0.8472, 0.7491, 0.6124], ["Si", 0.4653, 0.9202, 0.1253], ["O", 0.9504, 0.3383, 0.1936], ["O", 0.1882, 0.605, 0.3474], ["Si", 0.4458, 0.8548, 0.3578], ["Si", 0.7406, 0.2256, 0.3868], ["O", 0.564, 0.1917, 0.124], ["La", 0.2629, 0.0619, 0.7913], ["La", 0.944, 0.9597, 0.8055], ["Si", 0.4715, 0.4967, 0.2938], ["O", 0.7289, 0.757, 0.5423], ["O", 0.8823, 0.4504, 0.0157], ["O", 0.9774, 0.9421, 0.0174], ["O", 0.008, 0.3654, 0.8573], ["La", 0.0123, 0.2345, 0.0291], ["O", 0.8389, 0.313, 0.4165], ["O", 0.3024, 0.4706, 0.5875], ["Si", 0.7602, 0.1634, 0.864], ["La", 0.144, 0.4201, 0.2774], ["O", 0.1212, 0.8587, 0.4214], ["O", 0.0659, 0.5592, 0.945], ["O", 0.8143, 0.9523, 0.1755], ["O", 0.9413, 0.8275, 0.5511], ["La", 0.702, 0.6966, 0.8761], ["Si", 0.9252, 0.5084, 0.6764], ["O", 0.795, 0.1094, 0.3391], ["Si", 0.5829, 0.1074, 0.0211], ["Si", 0.5452, 0.2562, 0.2395], ["O", 0.5804, 0.5742, 0.2699], ["O", 0.4261, 0.3547, 0.011], ["O", 0.3114, 0.225, 0.8606], ["O", 0.7126, 0.1178, 0.9836], ["O", 0.3391, 0.8134, 0.7393], ["O", 0.6355, 0.6082, 0.0544], ["O", 0.6676, 0.283, 0.2898], ["O", 0.7218, 0.0689, 0.767], ["Si", 0.2831, 0.6642, 0.2712], ["Si", 0.6166, 0.0257, 0.6872], ["O", 0.016, 0.2334, 0.512], ["O", 0.9469, 0.7751, 0.1485], ["O", 0.159, 0.6913, 0.7156], ["O", 0.5395, 0.1353, 0.6571], ["O", 0.947, 0.718, 0.3614], ["Si", 0.8764, 0.8725, 0.0815], ["O", 0.9353, 0.9451, 0.3613], ["Si", 0.097, 0.0042, 0.0582], ["La", 0.1731, 0.6003, 0.5504], ["O", 0.5145, 0.7481, 0.8659], ["Si", 0.9588, 0.4848, 0.9104], ["O", 0.2884, 0.5583, 0.0067], ["Si", 0.2116, 0.7871, 0.7929], ["O", 0.2583, 0.1445, 0.2959], ["O", 0.6413, 0.5068, 0.8178], ["O", 0.0625, 0.4815, 0.6855], ["O", 0.883, 0.3967, 0.612], ["Si", 0.3648, 0.3987, 0.4906], ["O", 0.6282, 0.3495, 0.6451], ["O", 0.479, 0.1665, 0.3183], ["Si", 0.8119, 0.9787, 0.3088], ["O", 0.2282, 0.7579, 0.9285], ["O", 0.4816, 0.3757, 0.2319], ["O", 0.3886, 0.0266, 0.1637], ["O", 0.5079, 0.1565, 0.9198], ["Si", 0.6243, 0.3783, 0.7787], ["O", 0.8302, 0.7905, 0.7392], ["O", 0.1823, 0.0988, 0.569], ["La", 0.4657, 0.5306, 0.9574], ["O", 0.3656, 0.5597, 0.2323], ["O", 0.0632, 0.0852, 0.1618], ["Si", 0.1843, 0.4847, 0.9718], ["O", 0.7139, 0.2891, 0.8366], ["O", 0.0261, 0.4437, 0.442], ["O", 0.7535, 0.4672, 0.1854], ["Si", 0.9053, 0.6816, 0.2371], ["O", 0.4939, 0.3505, 0.813], ["O", 0.1438, 0.3891, 0.0614], ["Si", 0.0783, 0.1692, 0.6181], ["O", 0.3774, 0.9738, 0.3765], ["O", 0.5433, 0.9253, 0.7407]]}, "structure_after_r2scan": {"lattice_angstrom": [[12.088, 0.225, -0.149], [0.225, 11.767, -0.183], [-0.149, -0.183, 11.89]], "sites_fractional": [["O", 0.1235, 0.8785, 0.7936], ["La", 0.1396, 0.0179, 0.3557], ["O", 0.8884, 0.1439, 0.8775], ["O", 0.296, 0.3636, 0.3839], ["Si", 0.1122, 0.3789, 0.7592], ["O", 0.7982, 0.8028, 0.0068], ["Si", 0.8942, 0.447, 0.1559], ["O", 0.1345, 0.2694, 0.6799], ["Si", 0.6551, 0.8725, 0.4836], ["O", 0.4592, 0.3045, 0.5287], ["O", 0.6626, 0.9751, 0.576], ["Si", 0.693, 0.5875, 0.191], ["O", 0.5647, 0.9721, 0.0517], ["Si", 0.3597, 0.1064, 0.2683], ["O", 0.5082, 0.8824, 0.237], ["O", 0.7813, 0.682, 0.2323], ["Si", 0.4422, 0.8749, 0.8172], ["Si", 0.5739, 0.2629, 0.5868], ["O", 0.674, 0.2194, 0.5056], ["Si", 0.2631, 0.7918, 0.0485], ["O", 0.0332, 0.0801, 0.6917], ["O", 0.2103, 0.4165, 0.8428], ["O", 0.1862, 0.9038, 0.0796], ["O", 0.8826, 0.5365, 0.8079], ["O", 0.3922, 0.8215, 0.0684], ["Si", 0.982, 0.8315, 0.4448], ["O", 0.3772, 0.9645, 0.8983], ["O", 0.1082, 0.0682, 0.9443], ["Si", 0.4247, 0.2492, 0.9015], ["O", 0.7216, 0.9081, 0.3741], ["O", 0.8929, 0.6294, 0.6101], ["Si", 0.938, 0.3522, 0.4899], ["O", 0.5258, 0.8518, 0.4506], ["O", 0.9641, 0.5543, 0.2104], ["O", 0.4667, 0.4908, 0.4225], ["O", 0.2333, 0.7124, 0.152], ["O", 0.3448, 0.7761, 0.3407], ["Si", 0.8296, 0.7553, 0.6185], ["Si", 0.4589, 0.9293, 0.1166], ["O", 0.9585, 0.3325, 0.1905], ["O", 0.212, 0.5942, 0.334], ["Si", 0.4367, 0.8738, 0.3487], ["Si", 0.741, 0.2358, 0.3922], ["O", 0.5795, 0.1941, 0.1223], ["La", 0.241, 0.0481, 0.7845], ["La", 0.9443, 0.9552, 0.7964], ["Si", 0.4949, 0.5123, 0.2957], ["O", 0.7183, 0.7606, 0.5376], ["O", 0.8928, 0.4465, 0.015], ["O", 0.9707, 0.9247, 0.0136], ["O", 0.0079, 0.3593, 0.8468], ["La", 0.0086, 0.2297, 0.0221], ["O", 0.8352, 0.3286, 0.4043], ["O", 0.3102, 0.4822, 0.5735], ["Si", 0.7563, 0.1542, 0.8686], ["La", 0.153, 0.3934, 0.2743], ["O", 0.1121, 0.8392, 0.4516], ["O", 0.0681, 0.5513, 0.9451], ["O", 0.8216, 0.9538, 0.1833], ["O", 0.9209, 0.8389, 0.5666], ["La", 0.6881, 0.6948, 0.8923], ["Si", 0.9232, 0.5157, 0.6767], ["O", 0.793, 0.1152, 0.3441], ["Si", 0.5909, 0.1014, 0.0211], ["Si", 0.5433, 0.2663, 0.2311], ["O", 0.6097, 0.576, 0.2941], ["O", 0.3992, 0.3154, 0.0179], ["O", 0.3237, 0.2058, 0.8275], ["O", 0.7189, 0.1026, 0.9864], ["O", 0.3327, 0.8316, 0.7392], ["O", 0.6292, 0.6105, 0.0744], ["O", 0.6529, 0.2877, 0.3043], ["O", 0.717, 0.0615, 0.7695], ["Si", 0.2943, 0.6683, 0.2654], ["Si", 0.6084, 0.0329, 0.6884], ["O", 0.9825, 0.2237, 0.5208], ["O", 0.9587, 0.7771, 0.1692], ["O", 0.1828, 0.6767, 0.7063], ["O", 0.5467, 0.1528, 0.6594], ["O", 0.9463, 0.7133, 0.379], ["Si", 0.8799, 0.8635, 0.0924], ["O", 0.9355, 0.9443, 0.3746], ["Si", 0.0858, 0.9908, 0.0517], ["La", 0.1659, 0.5967, 0.5358], ["O", 0.5181, 0.7709, 0.8625], ["Si", 0.9613, 0.4809, 0.9078], ["O", 0.2874, 0.5382, 0.014], ["Si", 0.2183, 0.7769, 0.7892], ["O", 0.2379, 0.1609, 0.2761], ["O", 0.634, 0.5026, 0.855], ["O", 0.0584, 0.4867, 0.6864], ["O", 0.8796, 0.4085, 0.6047], ["Si", 0.3784, 0.4079, 0.482], ["O", 0.6228, 0.3649, 0.6661], ["O", 0.4576, 0.1928, 0.2976], ["Si", 0.8137, 0.9819, 0.3167], ["O", 0.2429, 0.7444, 0.9219], ["O", 0.4994, 0.3982, 0.21], ["O", 0.3811, 0.0416, 0.147], ["O", 0.5185, 0.1456, 0.9156], ["Si", 0.619, 0.378, 0.8017], ["O", 0.8102, 0.7949, 0.7461], ["O", 0.1681, 0.101, 0.5271], ["La", 0.4663, 0.4925, 0.0066], ["O", 0.4025, 0.5889, 0.2269], ["O", 0.0545, 0.0728, 0.1575], ["Si", 0.1843, 0.4702, 0.9712], ["O", 0.7087, 0.2829, 0.8519], ["O", 0.0341, 0.4267, 0.4418], ["O", 0.7661, 0.4667, 0.1842], ["Si", 0.9143, 0.6808, 0.2487], ["O", 0.4937, 0.3489, 0.8383], ["O", 0.143, 0.3757, 0.057], ["Si", 0.0766, 0.1662, 0.6026], ["O", 0.3639, 0.9969, 0.3587], ["O", 0.5215, 0.9472, 0.7345]]}, "run_times": ["r²SCAN and HSE06 on the channel's crystal in our DFT code (8 atoms): 44 s on 16 vCPUs (Intel Xeon).", "melt, quench and vibrations of the glass with PET-MAD, 6 runs (116 atoms): 2,178 to 2,872 s each on 4 vCPUs (AMD EPYC).", "r²SCAN relaxation of the glass in our DFT code, 6 runs (116 atoms): 149 to 492 s each on 16 vCPUs (AMD EPYC).", "levels of the glass in our DFT code, once with HSE06 and twice with dielectric-dependent PBE0, 6 runs (116 atoms): 288 to 485 s each on 16 vCPUs (AMD EPYC, Intel Xeon).", "melt and quench of the insulator on the channel with PET-MAD, 10 runs (249 atoms): 640 to 3,905 s each on 16 vCPUs (AMD EPYC, Intel Xeon).", "r²SCAN relaxation of the stack in our DFT code, 10 runs (249 atoms): 284 to 682 s each on 16 vCPUs (AMD EPYC, Intel Xeon)."]}